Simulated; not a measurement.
{"property": "formation energy and charge levels of a defect in a 2D semiconductor or insulator", "host": "monolayer MoS₂ (2H) under 2% biaxial compression", "formula": "MoS2", "defect": "Si on a site of S", "symbol": "Si_S", "series": ["Atoms on a site of S, in monolayer MoS₂ under 2% biaxial compression, with what is put in changing", "Si_S in monolayer MoS₂, with the biaxial strain changing"], "method": "Plane-wave PAW DFT in our DFT code, on a free-standing monolayer that repeats only in its plane, with no symmetry and no vibrations. r²SCAN+rVV10 made 87 rough relaxations in a cell of 48 sites at one k-point, from different sites, remade bonds, random moves and net spins, and from the lowest neutral shapes among 120 relaxations in a learned potential. The search had no starts from the learned potential PET-MAD. In 3,051 other cases its starts gave a neutral form over 0.1 eV (4% of a typical gap) below the other first starts' in 1.0%, and such a form of another defect in 2.4%. That test covered only neutral states. r²SCAN+rVV10 relaxed the lowest few at each charge in the main cell of 108 sites at Γ, and HSE06, which has no dispersion here, relaxed the lowest few of those, and each charge's shape at the next. r²SCAN+rVV10 also tried HSE06's lowest. rev-vdW-DF2 relaxed only r²SCAN+rVV10's lowest, or failing that HSE06's. Each of these three functionals has its own lattice, which is strained and held. Forces were brought under 0.025 eV/Å. The charges from −2 to +2 were tried. The screened hybrid is a single point on HSE06's structure. It is r²SCAN with a share of exact exchange that follows the sheet's calculated screening, from 6% at short range to 100% at long range. Spin–orbit coupling is only in the values that name it, which are single points with any moment along the normal. Each listed charge's lowest state in the main cell was tested by our DFT code's search for lower electronic states. A charged cell is corrected to a lone defect by our own form of the dielectric-slab correction (after Komsa and others, Phys. Rev. X 4, 031044), with r²SCAN+rVV10's static polarisabilities and the far atoms' potentials.", "lab_check_and_known_error": "This kind missed its lab check for levels, sites and ionisation energies, and passed it for the type of doping. The levels were measured by tunnelling in Mo and W dichalcogenides on substrates, while these sheets are free, and are themselves uncertain by 0.1 to 0.35 eV. With spin–orbit shifts added, HSE06's one-electron levels missed 21 measured depths by 0.30 eV on average (14% of the gap, against a mark of 10%), mostly by being shallower, and ordered 87% of clearly different pairs rightly. Its charge transition levels missed 12 by 0.29 eV (15%), the screened hybrid's by 0.27 (14%), and both ordered only 55% rightly. HSE06 had the measured type of doping in 24 of 26 cases, and the site, shape or spin in 10 of 14, some of them measured on thicker crystals, and two hosts' ionisation energies missed by 3% on average. Before doubtful measurements were set aside those were 25 of 29, 10 of 15 and, for three hosts, 6%. No formation energy was checked against a measurement. In r²SCAN+rVV10, and mostly in Mo and W dichalcogenides, a cell about twice as large moved formation energies and levels by 0.02 eV on average (under 1% of the mean energy or gap), though a shallow carrier's can move by 0.2. In that functional VASP repeated 49 formation energies to 0.02 eV on average (0.7% of their mean size), and 99 levels to under 0.01 eV (0.3% of the gap). In 59 cases from across this kind, a search with three times the starts found an HSE06 state that was over 0.1 eV lower (4% of a typical gap) at 10 of 195 charges, by up to 0.85 eV, though at none in a Mo or W dichalcogenide.", "definitions": "A defect counts as named while its guests stay near their sites and no other atom leaves its own by most of a bond. Other defects of the same atoms, such as swaps, weren't searched in full. Charge transition levels are thermodynamic, between the lowest shapes and spins found at each charge, and include the weakly screened energy of charging a sheet in vacuum. Of the band gaps, only the screened hybrid's and G₀W₀'s have that energy too, so a level just beyond another method's edge (a negative depth) can be inside a free sheet's gap. The screened hybrid's depths can be a few tenths of an eV too large, as its gap is mostly wider than G₀W₀'s and lacks spin–orbit coupling. A substrate or a dielectric would narrow the gap, and make donors and acceptors shallower. A carrier spreads over the cell if its mean weight on the outer half of the atoms is over 60% of that on all. A charge that is only such a carrier isn't counted, and a method that doesn't hold a charge has no value for its levels. A defect that is positive at mid-gap acts as a donor, and one that is negative as an acceptor, while a neutral one may still be a deep trap. There two charges are given where a level lies within 0.1 eV, and a neutral defect's spread carrier counts as given up. The screening length is 2π times the in-plane polarisability. One-electron levels are Kohn–Sham eigenvalues above that method's valence band, aligned by the far atoms with no charge correction. They're among the ten bands on either side of the last filled one, less those that spread over the cell. Without spin or spin–orbit coupling each holds two electrons. HSE06's solid reservoirs have r²SCAN+rVV10's cells, which are scaled to its own minimum unless they hold layers, chains or molecules. In a limit that is rich in one of the host's elements, the monolayer sets the other's, and no further compound is considered. A method in which the monolayer is unstable against its elements has no such limits. Heights count from the bent sheet, and nearest atoms are in Å from the defect's middle, with z along the normal. Moments are Hirshfeld's. A small v is a vacancy.", "notes": ["Si_S(0) is counted, in r²SCAN+rVV10 and the runs that start from it, with another shape. There: One Si lies 0.09 Å outwards and 0.08 Å sideways from a site of S, with 3 Mo at 2.44, 2.47 and 2.53 Å.", "In the screened hybrid the charge -2 is stable over less than 0.15 eV, which is within the method's error."], "host_values": {"lattice_constants_Å": {"HSE06": [3.087], "r²SCAN+rVV10": [3.109], "rev-vdW-DF2": [3.107]}, "bonds_in_HSE06_Å": {"Mo–S": [2.37]}, "band_gap_eV": {"HSE06": 2.5, "screened hybrid": 3.01, "r²SCAN+rVV10": 2.03, "rev-vdW-DF2": 1.81, "r²SCAN+rVV10 with spin–orbit coupling": 1.92}, "valence_band_from_the_vacuum_eV": {"HSE06": -6.28, "screened hybrid": -6.58, "r²SCAN+rVV10": -6.1, "rev-vdW-DF2": -6.07, "r²SCAN+rVV10 with spin–orbit coupling": -6.03}, "static_screening_length_in_r²SCAN+rVV10_Å": 41.1, "formation_energy_eV_per_formula_unit": {"HSE06": -2.88, "r²SCAN+rVV10": -2.73, "rev-vdW-DF2": -2.64}}, "formation_energy_when_neutral_eV": {"caution": "Some of these results are doubtful; see the notes after them.", "from diamond-structure Si and α-S": {"HSE06": 3.81, "r²SCAN+rVV10": 3.89, "rev-vdW-DF2": 3.73}, "on the two limits": "They are lower bounds, since a guest's own compounds with the host's elements may form first, which can raise them by several eV.", "Mo-rich, with Si from diamond-structure Si": {"HSE06": 2.37, "r²SCAN+rVV10": 2.52, "rev-vdW-DF2": 2.41}, "S-rich, with Si from diamond-structure Si": {"HSE06": 3.81, "r²SCAN+rVV10": 3.89, "rev-vdW-DF2": 3.73}, "notes_on_the_results": {"caution": ["At the charge 0, r²SCAN+rVV10 has another shape or spin than HSE06, and rev-vdW-DF2 starts from that."]}}, "charge_with_the_Fermi_level_at_mid_gap": {"HSE06": "-1", "screened hybrid": "-1", "r²SCAN+rVV10": "-1", "rev-vdW-DF2": "-1"}, "charges_stable_within_the_gap": {"HSE06": [1, 0, -1], "screened hybrid": [1, 0, -1, -2]}, "charge_transition_levels": [{"transition": "(+2/+1)", "from_the_vacuum_eV": {"HSE06": -6.72, "screened hybrid": -6.72, "r²SCAN+rVV10": -6.72, "rev-vdW-DF2": -6.75, "r²SCAN+rVV10 with spin–orbit coupling": -6.72}, "above_the_valence_band_eV": {"HSE06": -0.44, "screened hybrid": -0.14, "r²SCAN+rVV10": -0.62, "rev-vdW-DF2": -0.68, "r²SCAN+rVV10 with spin–orbit coupling": -0.69}, "below_the_conduction_band_eV": {"HSE06": 2.94, "screened hybrid": 3.15, "r²SCAN+rVV10": 2.65, "rev-vdW-DF2": 2.49, "r²SCAN+rVV10 with spin–orbit coupling": 2.61}}, {"transition": "(+1/0)", "caution": "Some of these results are doubtful; see the notes after them.", "from_the_vacuum_eV": {"HSE06": -6.03, "screened hybrid": -6.02, "r²SCAN+rVV10": -6.06, "rev-vdW-DF2": -5.94, "r²SCAN+rVV10 with spin–orbit coupling": -6.06}, "above_the_valence_band_eV": {"HSE06": 0.25, "screened hybrid": 0.55, "r²SCAN+rVV10": 0.04, "rev-vdW-DF2": 0.13, "r²SCAN+rVV10 with spin–orbit coupling": -0.03}, "below_the_conduction_band_eV": {"HSE06": 2.25, "screened hybrid": 2.46, "r²SCAN+rVV10": 1.99, "rev-vdW-DF2": 1.68, "r²SCAN+rVV10 with spin–orbit coupling": 1.95}, "notes_on_the_results": {"caution": ["At the charge 0, r²SCAN+rVV10 has another shape or spin than HSE06, and rev-vdW-DF2 starts from that."]}}, {"transition": "(0/-1)", "caution": "Some of these results are doubtful; see the notes after them.", "from_the_vacuum_eV": {"HSE06": -5.24, "screened hybrid": -5.24, "r²SCAN+rVV10": -5.29, "rev-vdW-DF2": -5.29, "r²SCAN+rVV10 with spin–orbit coupling": -5.29}, "above_the_valence_band_eV": {"HSE06": 1.04, "screened hybrid": 1.33, "r²SCAN+rVV10": 0.81, "rev-vdW-DF2": 0.77, "r²SCAN+rVV10 with spin–orbit coupling": 0.75}, "below_the_conduction_band_eV": {"HSE06": 1.46, "screened hybrid": 1.68, "r²SCAN+rVV10": 1.21, "rev-vdW-DF2": 1.04, "r²SCAN+rVV10 with spin–orbit coupling": 1.18}, "notes_on_the_results": {"caution": ["At the charge 0, r²SCAN+rVV10 has another shape or spin than HSE06, and rev-vdW-DF2 starts from that."]}}, {"transition": "(-1/-2)", "from_the_vacuum_eV": {"HSE06": -3.71, "screened hybrid": -3.71, "r²SCAN+rVV10": -3.73, "rev-vdW-DF2": -3.93, "r²SCAN+rVV10 with spin–orbit coupling": -3.73}, "above_the_valence_band_eV": {"HSE06": 2.58, "screened hybrid": 2.87, "r²SCAN+rVV10": 2.37, "rev-vdW-DF2": 2.13, "r²SCAN+rVV10 with spin–orbit coupling": 2.3}, "below_the_conduction_band_eV": {"HSE06": -0.08, "screened hybrid": 0.14, "r²SCAN+rVV10": -0.34, "rev-vdW-DF2": -0.32, "r²SCAN+rVV10 with spin–orbit coupling": -0.38}}], "agreement_of_the_methods": "HSE06, r²SCAN+rVV10 and rev-vdW-DF2 agree on the sign of the formation energy from the elements, and span 0.16 eV, or 4% of the largest. HSE06, screened hybrid, r²SCAN+rVV10 and rev-vdW-DF2 agree on its charge at mid-gap. From the vacuum, the 4 functionals' (+2/+1) levels span 0.03 eV, or 1% of HSE06's gap. From the vacuum, the 4 functionals' (+1/0) levels span 0.12 eV, or 5% of HSE06's gap. From the vacuum, the 4 functionals' (0/-1) levels span 0.05 eV, or 2% of HSE06's gap. From the vacuum, the 4 functionals' (-1/-2) levels span 0.22 eV, or 9% of HSE06's gap.", "states": [{"charge": 2, "method": "HSE06", "net_spin_μB": 0, "structure": "One Si lies 0.85 Å outwards and 0.98 Å sideways from a site of S, with 2 S at 2.36 Å and 1 Mo at 2.65 Å. From it, that site's other neighbours are 2 Mo at 3.42 Å.", "Bader_charges_e": ["Si +0.85"], "one_electron_levels_in_the_gap_eV": {"HSE06": ["1.07: empty, 65% on Mo, 31% on S", "1.21: empty, 60% on Mo, 31% on S, 9% on Si", "1.89: empty, 47% on Mo, 34% on S, 19% on Si", "2.08: empty, 51% on Mo, 38% on S, 11% on Si", "2.37 (×2): empty, 57% on Mo, 42% on S"], "r²SCAN+rVV10 with spin–orbit coupling": ["0.58 (×2): empty", "0.71 (×2): empty", "1.35 (×2): empty", "1.53 (×2): empty", "1.79 (×2): empty", "1.82 (×2): empty"]}, "charge_correction_eV": 3.2, "nearest_atoms": ["Si 0.42 0.24 2.36", "S 2.57 -0.26 1.52", "S 1.05 2.36 1.52", "Mo -0.41 -1.98 -0.10", "Mo -1.92 0.63 -0.10", "Mo 1.09 0.63 -0.18", "S -3.43 -0.24 1.50", "S -1.92 -2.85 1.50", "S -1.94 2.36 1.52", "S 1.08 -2.86 1.52", "S -0.43 -0.25 -1.71"], "next_states_found": [{"higher_by_eV": {"HSE06": 0.03}, "net_spin_μB": 0, "structure": "One Si lies 0.81 Å outwards and 0.96 Å sideways from a site of S, with 2 S at 2.36 Å and 2 Mo at 2.87 Å. From it, that site's other neighbours are 1 Mo at 3.64 Å."}]}, {"charge": 1, "method": "HSE06", "net_spin_μB": 1, "structure": "One Si lies 0.58 Å outwards and 0.67 Å sideways from a site of S, with 2 S at 2.50 Å and 2 Mo at 2.73 Å. From it, that site's other neighbours are 1 Mo at 3.22 Å.", "largest_moments_μB": ["Mo 0.37", "Mo 0.36", "Si 0.09"], "Bader_charges_e": ["Si +0.53"], "one_electron_levels_in_the_gap_eV": {"HSE06": ["0.20: up, filled, 58% on Mo, 32% on S, 9% on Si", "1.22: up, empty, 59% on Mo, 30% on S, 11% on Si", "2.13: up, empty, 50% on Mo, 39% on S, 11% on Si", "1.26 (×2): down, empty, 58% on Mo, 30% on S, 12% on Si", "2.16: down, empty, 50% on Mo, 38% on S, 12% on Si"], "r²SCAN+rVV10 with spin–orbit coupling": ["0.17: filled", "0.74 (×2): empty", "0.78: empty", "1.59 (×2): empty"]}, "charge_correction_eV": 0.79, "nearest_atoms": ["Si 0.00 0.00 2.08", "Mo 0.00 -2.37 -0.09", "Mo 1.54 0.20 -0.15", "Mo -1.55 0.20 -0.15", "S 1.50 1.91 1.54", "S -1.51 1.92 1.54", "S -1.52 -3.26 1.51", "S 1.51 -3.25 1.51", "S -3.04 -0.67 1.49", "S 3.03 -0.67 1.49", "S 0.00 -0.66 -1.71", "Mo -0.01 2.86 -0.05"], "next_states_found": [{"higher_by_eV": {"HSE06": 0.06}, "net_spin_μB": 1, "structure": "One Si lies 0.65 Å outwards and 0.77 Å sideways from a site of S, with 2 S at 2.42 and 2.48 Å and 2 Mo at 2.56 and 3.13 Å. From it, that site's other neighbours are 1 Mo at 3.20 Å."}, {"higher_by_eV": {"HSE06": 0.28}, "net_spin_μB": 3, "structure": "One Si lies 0.18 Å outwards from a site of S, with 3 Mo at 2.52 Å."}]}, {"charge": 0, "method": "HSE06", "net_spin_μB": 2, "structure": "One Si lies 0.43 Å outwards from a site of S, with 3 Mo at 2.70 Å.", "largest_moments_μB": ["Mo 0.39", "Mo 0.39", "Mo 0.39", "Si 0.30"], "Bader_charges_e": ["Si +0.23"], "one_electron_levels_in_the_gap_eV": {"HSE06": ["0.17 (×2): up, filled, 56% on Mo, 31% on S, 13% on Si", "1.29 (×2): down, empty, 53% on Mo, 28% on S, 19% on Si"], "r²SCAN+rVV10 with spin–orbit coupling": ["0.08: filled", "0.47: empty", "1.08: empty"]}, "nearest_atoms": ["Si 0.00 0.00 1.94", "Mo -1.52 0.88 -0.12", "Mo 0.00 -1.75 -0.12", "Mo 1.51 0.88 -0.12", "S 1.50 -2.61 1.51", "S 3.01 0.00 1.51", "S -1.51 2.61 1.51", "S 1.50 2.61 1.51", "S -3.02 0.00 1.51", "S -1.51 -2.61 1.51", "S 0.00 0.00 -1.70"], "next_states_found": [{"higher_by_eV": {"HSE06": 0.04}, "net_spin_μB": 2, "structure": "One Si lies 0.10 Å outwards and 0.09 Å sideways from a site of S, with 3 Mo at 2.43, 2.46 and 2.53 Å."}, {"higher_by_eV": {"HSE06": 0.1}, "net_spin_μB": 0, "structure": "One Si lies 0.43 Å outwards and 0.08 Å sideways from a site of S, with 3 Mo at 2.67 (×2) and 2.75 Å. Its moments are opposed (a broken-symmetry state), so this isn't a true gap between multiplets."}]}, {"charge": -1, "method": "HSE06", "net_spin_μB": 1, "structure": "One Si lies on a site of S, with 3 Mo at 2.43 Å.", "largest_moments_μB": ["Si 0.61", "Mo 0.06", "Mo 0.06", "Mo 0.06"], "Bader_charges_e": ["Si +0.29"], "one_electron_levels_in_the_gap_eV": {"HSE06": ["0.02: up, filled, 41% on Si, 38% on Mo, 21% on S", "0.25 (×2): up, filled, 61% on Mo, 29% on S, 11% on Si", "0.33 (×2): down, filled, 58% on Mo, 29% on S, 14% on Si", "1.89: down, empty, 47% on Si, 30% on Mo, 23% on S"], "r²SCAN+rVV10 with spin–orbit coupling": ["0.02: filled", "0.21: filled", "0.28 (×2): filled", "0.33: filled", "1.47: empty"]}, "charge_correction_eV": 0.78, "nearest_atoms": ["Si 0.00 0.00 1.57", "Mo 0.00 -1.82 -0.05", "Mo -1.58 0.91 -0.05", "Mo 1.57 0.91 -0.05", "S 1.54 -2.66 1.55", "S 3.07 0.00 1.55", "S -1.53 2.66 1.55", "S 1.53 2.66 1.55", "S -3.07 0.00 1.55", "S -1.54 -2.66 1.55", "S 0.00 0.00 -1.58"], "next_states_found": [{"higher_by_eV": {"HSE06": 0.29}, "net_spin_μB": 1, "structure": "One Si lies 0.32 Å outwards and 0.10 Å sideways from a site of S, with 3 Mo at 2.60 (×2) and 2.67 Å."}]}, {"charge": -2, "method": "HSE06", "net_spin_μB": 0, "structure": "One Si lies 0.23 Å outwards from a site of S, with 3 Mo at 2.55 Å.", "Bader_charges_e": ["Si +0.13"], "one_electron_levels_in_the_gap_eV": {"HSE06": ["0.82 (×2): filled, 54% on Mo, 29% on S, 17% on Si", "0.93: filled, 54% on Si, 29% on Mo, 18% on S"], "r²SCAN+rVV10 with spin–orbit coupling": ["0.77 (×4): filled", "0.91 (×2): filled"]}, "charge_correction_eV": 3.26, "nearest_atoms": ["Si 0.00 0.00 1.76", "Mo -1.54 0.89 -0.07", "Mo 1.54 0.89 -0.07", "Mo 0.00 -1.78 -0.07", "S -1.52 2.63 1.53", "S 1.52 -2.63 1.53", "S 3.04 0.00 1.53", "S 1.52 2.63 1.53", "S -3.04 0.00 1.53", "S -1.52 -2.63 1.53", "S 0.00 0.00 -1.63"]}], "lowest_neutral_shapes_of_the_search": [{"method": "r²SCAN+rVV10, roughly, in the small cell", "above_the_lowest_eV": 0.0, "net_spin_μB": 2, "structure": "One Si lies 0.10 Å outwards and 0.08 Å sideways from a site of S, with 3 Mo at 2.45, 2.47 and 2.53 Å."}, {"method": "r²SCAN+rVV10, roughly, in the small cell", "above_the_lowest_eV": 0.03, "net_spin_μB": 2, "structure": "One Si lies 0.44 Å outwards from a site of S, with 3 Mo at 2.71 Å."}, {"method": "r²SCAN+rVV10, roughly, in the small cell", "above_the_lowest_eV": 0.18, "net_spin_μB": 0, "structure": "One Si lies 0.43 Å outwards and 0.28 Å sideways from a site of S, with 3 Mo at 2.61, 2.71 and 2.83 Å."}], "run_times": ["r²SCAN+rVV10 single point in our DFT code (48 atoms): 12 s on 4 vCPUs (AMD EPYC).", "r²SCAN+rVV10 rough relaxations of the search, up to eight in turn, in our DFT code, 22 runs (48 atoms): 42 to 1,433 s each on 4 vCPUs (AMD EPYC 9755).", "relaxations with a learned potential, and not DFT (48 atoms): 5 s on one shared H100.", "r²SCAN+rVV10 single point in our DFT code, 7 runs (108 atoms): 25 to 114 s each on 16 vCPUs (AMD EPYC, AMD EPYC 9755).", "r²SCAN+rVV10 relaxation in our DFT code, 15 runs (108 atoms): 61 to 299 s each on 16 vCPUs (AMD EPYC 9755, Intel Xeon 6975P-C).", "HSE06 single point in our DFT code (108 atoms): 11 s on one H200.", "HSE06 relaxation in our DFT code, 19 runs (108 atoms): 11 to 46 s each on one H100.", "HSE06 search for a lower electronic state in our DFT code, 8 runs (108 atoms): 25 to 52 s each on one H100.", "r²SCAN+rVV10 search for a lower electronic state in our DFT code, 9 runs (108 atoms): 211 to 1,265 s each on 16 vCPUs (AMD EPYC 9755, Intel Xeon 6975P-C).", "screened hybrid single point in our DFT code (108 atoms): 22 s on one H200.", "screened hybrid single point with a search for a lower electronic state in our DFT code, 5 runs (108 atoms): 33 to 75 s each on one H100.", "rev-vdW-DF2 single point in our DFT code (108 atoms): 20 s on 16 vCPUs (AMD EPYC).", "rev-vdW-DF2 relaxation with a search for a lower electronic state in our DFT code, 5 runs (108 atoms): 68 to 359 s each on 16 vCPUs (AMD EPYC 9755).", "r²SCAN+rVV10 spin–orbit single point in our DFT code (108 atoms): 13 s on one H200.", "r²SCAN+rVV10 spin–orbit single point with a search for a lower electronic state in our DFT code, 5 runs (108 atoms): 16 to 38 s each on one H100."]}